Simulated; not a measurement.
{"formula": "Bi6GeTe10", "space_group": "R-3m", "property": "point defect", "of": {"defect": "Te vacancy", "site": ["Te", "6c", 0, 0, 0.1809]}, "method": {"name": "DD-RSH-CAM supercell at one k-point, with the atoms held where r²SCAN+rVV10 left them after a search in PBEsol, and corrected for its size", "program": "VASP 6.6.1, with our DFT code for the band gap and the permittivities, and pydefect 0.10.1 for the correction", "known_error": "Seven anion vacancies' levels were 0.2 eV from measured ones on average."}, "notes": ["Those differ slightly, which adds to the error of any difference between the runs, and can by itself fail a check.", "The remaining notes are on the crystal's structure and ground state.", "Without spin–orbit coupling, the gap in r²SCAN+rVV10 of a compound of Pb, Bi or Po can be far wider than the real one, as it is in PbTe and Bi₂Te₃.", "With spin–orbit coupling a gap in r²SCAN+rVV10 is usually too narrow, so it needn't be nearer the real one than the gap without."], "caution": "Some of these results are doubtful; see the notes after them.", "structure": {"cell": {"a": 4.37, "c": 104.72}, "sites": [["Bi", "6c", 0, 0, 0.2365], ["Bi", "6c", 0, 0, 0.2979], ["Bi", "6c", 0, 0, 0.4693], ["Ge", "3a", 0, 0, 0], ["Te", "6c", 0, 0, 0.0519], ["Te", "6c", 0, 0, 0.1164], ["Te", "6c", 0, 0, 0.1809], ["Te", "6c", 0, 0, 0.349], ["Te", "6c", 0, 0, 0.4137]], "relaxed_in": "r²SCAN+rVV10", "starting_structure": "a guess, made by putting other elements into another crystal's structure, and relaxing or resizing it with learned potentials"}, "values": {"host_band_gap_eV": 0.76, "stable_charges": [2, 0], "transition_levels": [{"charges": "+2/0", "above_valence_band_eV": 0.29, "below_conduction_band_eV": 0.47}]}, "ground_state": {"method": "r²SCAN+rVV10", "program": "our DFT code", "energy_above_hull_meV_per_atom": 7, "magnetic_order": "none"}, "notes_on_the_results": {"notes": ["Charges from +2 to −2 were calculated, in a supercell of 68 atoms whose images lie 8.7 Å apart. There, at one mean-value k-point, away from Γ, VASP relaxed 15 defect structures with PBEsol, and then, with r²SCAN+rVV10, the best at each charge that the defect held. A relaxation stops, often at its first step in the second functional, once it is predicted to gain under 4 meV more in the first or 8 meV in the second, and that gain is counted. One that runs out of steps may have up to 50 meV left. The size correction (after Kumagai and Oba) uses a static permittivity taken as 26 to over 200 by axis. In our DFT code's perturbation theory with r²SCAN a polar vibration is too near zero in frequency to fix the permittivity, and that vibration is taken as real and very soft. Of three sites it is on the one that is lowest at a charge of +2, by 0.14 and 0.18 eV in PBEsol. Its other charges were started only there, and on another site its levels may differ. Of the five sites that Te has, only three were calculated.", "VASP then ran DD-RSH-CAM on five of the defect's structures and on the perfect cell, with the atoms held. Those are the states that were stable in r²SCAN or might become so, and the hybrid hasn't tested any other charge. The valence-band top is the perfect cell's highest level, moved by r²SCAN's step from its k-point to the true top, and the gap of 0.8 eV is DD-RSH-CAM's by our DFT code. Spin–orbit coupling is left out, and may narrow that gap by up to about 1 eV. DD-RSH-CAM's share of exact exchange falls from 100% at short range to 4% at long range, which is the inverse of the crystal's electronic permittivity, and is half way between at 0.4 Å.", "As the Fermi level rises through the gap, the defect's charge goes from +2 to 0. (+2/0) lies 0.29 eV above the valence-band top and 0.47 eV below the conduction-band bottom. It takes more than one electron at once (negative U), and there the charge +1 lies 0.12 eV higher. No negative state was found to be stable in the gap (though −2 misses by only 0.01 eV).", "Counting from the valence-band top, the study from r²SCAN+rVV10's energies, in HSE06's gap of 0.9 eV, has (+2/0) at 0.30 eV; (0/−2) at 0.74 eV. That puts (+2/0) 0.62 eV and (0/−2) 0.18 eV below HSE06's conduction-band bottom.", "At a charge of +2, its 3 nearest Bi (at first 3.06 Å away) move about 0.1 Å outwards. At a charge of 0, its 3 nearest Bi (at first 3.06 Å away) move by up to 0.3 Å outwards and 0.4 Å inwards.", "That near the valence-band top, and at so high a charge, (+2/0) may not lie in the gap at all, given the error of the correction for the cell's size. Not every starting structure settled in the search for a distortion that traps an electron at a charge of +2, so a lower state at a charge of +1 may have been missed."]}, "run_times": {"this_property": ["Our DFT code, r²SCAN DFPT permittivity and Born charges with their ground state (17 atoms, 100 k-points, 240-point k-mesh for the field's response in a reduced basis): 20 min on 16 vCPUs (AMD EPYC).", "Our DFT code, r²SCAN DFPT permittivity and Born charges with their ground state (17 atoms, 361 k-points, further k-points of its own for the field's response): 9.4 min on 16 vCPUs (AMD EPYC).", "Our DFT code, RPA@r²SCAN dielectric matrix at one q-point with its ground state (17 atoms, 4 k-points, 2,408 empty bands, 100 eV screening cutoff): 7.5 min on 16 vCPUs (Intel Xeon).", "Our DFT code, DD-RSH-CAM single point (17 atoms, 49 k-points): 2.6 min on 32 vCPUs (AMD EPYC).", "Our DFT code, DD-RSH-CAM's screened stand-in single point with band energies (17 atoms, 49 k-points, bands at 5 k-points): 4.5 min on 32 vCPUs (AMD EPYC).", "Our DFT code, r²SCAN single point, 2 runs (17 atoms): 13 s (49 k-points) and 19 s (100 k-points) on 4 vCPUs (AMD EPYC).", "Our DFT code, r²SCAN single point with band energies (17 atoms, 49 k-points, bands at 35 k-points): 15 s on 16 vCPUs (AMD EPYC).", "Our DFT code, r²SCAN single point with band energies (17 atoms, 49 k-points, bands at 3 k-points): 13 s on 4 vCPUs (AMD EPYC).", "Our DFT code, HSE06 single point with band energies (17 atoms, 49 k-points, bands at 6 k-points): 4.8 min on 32 vCPUs (Intel Xeon).", "Our DFT code, r²SCAN single point with band energies (17 atoms, 49 k-points, bands at 4 k-points): 23 s on 4 vCPUs (Intel Xeon).", "Our DFT code, r²SCAN DFPT Γ-point phonons, permittivity and Born charges with their ground state (17 atoms, 100 k-points, 675-point k-mesh for the density and further k-points of its own for the field's response): 6.0 min on 32 vCPUs (Intel Xeon).", "Our DFT code, r²SCAN DFPT Γ-point phonons with their ground state (17 atoms, 361 k-points): 5.6 min on 16 vCPUs (AMD EPYC).", "pydefect, finite-size charge corrections, 22 runs: 2 to 8 s each on 4 vCPUs (AMD EPYC), summing to 73 s.", "Its runs, timed or not, include those on the perfect crystal, and the semilocal search for the defect's structures."]}}